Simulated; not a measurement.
{"formula": "PrOI", "space_group": "P4/nmm", "property": "lattice thermal conductivity", "of": {"temperature_K": 300}, "method": {"name": "the phonons' Boltzmann equation with three-phonon, four-phonon and isotope scattering, and wave-like tunnelling between branches, on forces from r²SCAN+rVV10", "program": "Our DFT code, phono3py 4.13 and FourPhonon 1.3, with our own scripts for the force constants", "known_error": "In our test of r²SCAN+rVV10 near 300 K on 14 crystals of layers or chains, and none of molecules, it was typically a factor of 1.4 from the measured value, and mostly too high."}, "notes": ["The conductivity is a mean over directions, for the perfect lattice as it is at 0 K, whether or not that survives to this temperature.", "The force constants were fitted to the forces in 108 randomly displaced supercells, with Born charges found by perturbation theory in our DFT code with r²SCAN.", "Across weak bonds the value is the least sure: in three layered crystals, other random supercells moved it by 11 to 24%, and the ratio of the best direction to the worst by up to 37%.", "The strongest bonds set the cubic forces' share, which says little of a loosely held atom.", "The carriers' medians are weighted by the heat that each mode carries, and that of the free path needn't be the product of the other two. These medians follow whichever modes still carry the heat, so more scattering can raise them.", "The carriers' speed along a direction is only its part that way, and the figures that name no direction are of the mean.", "Branches are counted from the lowest at each wavevector.", "The phonons' mesh has 2,023 wavevectors, and a listed mode's share of the heat is that of all its equivalent wavevectors together. The modes nearest Γ also stand for the longer waves that the mesh misses, so their shares, and those of the lowest frequencies, depend on the mesh.", "Tunnelling between branches is in the conductivity, and is left out of the shares of the heat and of the medians.", "The grains' walls are taken to scatter every phonon. The values by axis within one grain include tunnelling.", "The 4f levels of Pr, which scatter phonons and hold heat in a real crystal, are left out.", "Wavevectors q are in the reciprocal axes of the conventional cell.", "Our tests of these vibrations against measurement had no crystal with a partly filled 4f shell in the core.", "The values leave out spin–orbit coupling.", "The remaining notes are on the crystal's structure and ground state.", "Pr is calculated as trivalent, with its 4f electrons held in the core, so their moment and levels are left out. Its PAW file is pslibrary's, regenerated with an added f projector that was set by agreement with VASP.", "Pr's filled 4f level can really lie above the anions' bands, and narrow the gap greatly.", "The gap in r²SCAN+rVV10 is usually too narrow, unless a real 4f level lies inside it.", "With spin–orbit coupling a gap in r²SCAN+rVV10 is usually too narrow, so it needn't be nearer the real one than the gap without.", "The ground state's values with spin–orbit coupling are our DFT code's without it, plus the changes that VASP finds in r²SCAN, since our DFT code can't add it with our PAW files that hold 4f electrons in the core."], "caution": "Some of these results are doubtful; see the notes after them.", "values": {"conductivity_W_per_m_K": 6.5, "conductivity_by_axis_W_per_m_K": {"a": 9.2, "b": 9.2, "c": 1.1}, "isotopically_pure_conductivity_W_per_m_K": 6.5, "conductivity_in_100_nm_grains_W_per_m_K": 4.6, "conductivity_by_axis_within_one_100_nm_grain_W_per_m_K": {"a": 6.5, "b": 6.5, "c": 0.74}, "frequency_below_which_heat_is_carried_in_100_nm_grains_cm-1": {"50%": 71, "90%": 377}, "percent_of_heat_by_the_lowest_three_branches_in_100_nm_grains": 53, "lattice_thermal_diffusivity_mm2_per_s": 4.5, "isochoric_heat_capacity_MJ_per_m3_K": 1.43, "heat_carriers": {"median_free_path_nm": 27, "median_speed_km_per_s": 2.1, "median_lifetime_ps": 14, "percent_of_heat_capacity_that_carries_half_the_heat": 4.7}, "heat_carriers_along_the_best_direction": {"median_speed_km_per_s": 1.7, "median_lifetime_ps": 14, "percent_of_heat_capacity_that_carries_half_the_heat": 3.1}, "heat_carriers_along_the_worst_direction": {"median_speed_km_per_s": 0.7, "median_lifetime_ps": 22, "percent_of_heat_capacity_that_carries_half_the_heat": 0.74}, "frequency_below_which_heat_is_carried_cm-1": {"50%": 59, "90%": 360}, "percent_of_heat_by_frequency_cm-1": {"0 to 50": 42, "50 to 100": 37, "100 to 150": 6, "150 to 200": 2, "200 to 250": 0, "250 to 300": 0, "300 to 350": 2, "350 to 400": 6, "over 400": 5}, "percent_of_heat_by_branch": {"1": 17, "2": 21, "3": 26, "4": 5, "5": 4, "6": 2, "7 to 18": 25}, "modes_that_carry_the_most_heat": [{"branch": 3, "at": "q = (1/17, 0, 0)", "equivalent_wavevectors": 4, "frequency_cm-1": 21, "speed_km_per_s": 4.2, "lifetime_ps": 160, "percent_of_heat": 4.2}, {"branch": 3, "at": "q = (1/17, 0, 1/7)", "equivalent_wavevectors": 8, "frequency_cm-1": 23, "speed_km_per_s": 3.8, "lifetime_ps": 59, "percent_of_heat": 2.2}, {"branch": 2, "at": "q = (1/17, 1/17, 0)", "equivalent_wavevectors": 4, "frequency_cm-1": 18, "speed_km_per_s": 2.7, "lifetime_ps": 160, "percent_of_heat": 1.4}, {"branch": 2, "at": "q = (1/17, 0, 0)", "equivalent_wavevectors": 4, "frequency_cm-1": 13, "speed_km_per_s": 2.6, "lifetime_ps": 120, "percent_of_heat": 1.2}, {"branch": 3, "at": "q = (2/17, 0, 1/7)", "equivalent_wavevectors": 8, "frequency_cm-1": 41, "speed_km_per_s": 3.7, "lifetime_ps": 43, "percent_of_heat": 1.2}, {"branch": 2, "at": "q = (1/17, 1/17, 1/7)", "equivalent_wavevectors": 8, "frequency_cm-1": 20, "speed_km_per_s": 2.5, "lifetime_ps": 73, "percent_of_heat": 1.1}, {"branch": 3, "at": "q = (1/17, 1/17, 1/7)", "equivalent_wavevectors": 8, "frequency_cm-1": 30, "speed_km_per_s": 3.7, "lifetime_ps": 32, "percent_of_heat": 1.0}, {"branch": 3, "at": "q = (2/17, 1/17, 1/7)", "equivalent_wavevectors": 16, "frequency_cm-1": 44, "speed_km_per_s": 3.4, "lifetime_ps": 20, "percent_of_heat": 0.9}], "heat_capacity_weighted_anharmonic_linewidth_percent_of_frequency": 1.2, "cubic_forces_at_classical_thermal_displacements_percent_of_harmonic": 15, "four_phonon_percent_of_heat_carrying_phonons_scattering": 11, "tunnelling_percent_of_conductivity": 1}, "structure": {"origin_choice": 2, "cell": {"a": 4.107, "c": 9.202}, "sites": [["Pr", "2c", 0.25, 0.25, 0.1282], ["O", "2a", 0.75, 0.25, 0], ["I", "2c", 0.25, 0.25, 0.668]], "relaxed_in": "r²SCAN+rVV10", "starting_structure": "a measured one from the Crystallography Open Database"}, "ground_state": {"method": "r²SCAN+rVV10", "program": "our DFT code", "energy_above_hull_meV_per_atom": 0, "magnetic_order_without_4f_moments": "none"}, "notes_on_the_results": {"notes": ["The conductivity would be 17% higher without four-phonon scattering, and 8% lower in the relaxation-time approximation.", "Our own correction for the longest sound waves, which phono3py's mesh samples poorly, gives 6% of the conductivity.", "By the fitted force constants, the lowest optical mode at Γ is 62 cm⁻¹, moving the atoms mostly perpendicular to c, with 98% of its kinetic energy on I; and the lowest mode of the waves that double the cell, at Z, is 21 cm⁻¹, moving the atoms mostly perpendicular to c, with 57% of its kinetic energy on Pr and 37% on I. Under 40 cm⁻¹ the fit can be off by tens of cm⁻¹, and can hide a weak instability. A mode can be low because its atoms are heavy, so these shares needn't show which atom is held most loosely.", "A separate calculation of its harmonic spectrum, by frozen waves, found no imaginary mode at its own wavevectors.", "The remaining notes are on the crystal's structure and ground state.", "The ground state's band edges weren't searched for again with spin–orbit coupling, so its gap with that may be too wide."]}, "run_times": {"this_property": ["Drawing of randomly displaced supercells: 1 s on 4 vCPUs (AMD EPYC).", "Our DFT code, r²SCAN+rVV10 single point, 84 runs: from 9 s (18 atoms, 6 k-points) to 30 s (24 atoms, 12 k-points) on 4 vCPUs (AMD EPYC), summing to 28 min.", "Our DFT code, r²SCAN+rVV10 single point, 28 runs (30 atoms): from 8 s to 13 s (both of those: 2×2×2 k-mesh) on 16 vCPUs (AMD EPYC), summing to 4.7 min.", "Our DFT code, r²SCAN DFPT permittivity and Born charges with their ground state (6 atoms, 64 k-points, 64-point k-mesh for the field's response in a reduced basis, 384-point k-mesh for the sum of the electric susceptibility): 1.8 min on 4 vCPUs (AMD EPYC).", "phono3py and FourPhonon, phonon Boltzmann transport with three-phonon scattering and randomly sampled four-phonon processes, after a fit of force constants to given forces (6 atoms, 2,023 three-phonon q-points): 3.1 min on 16 vCPUs (AMD EPYC).", "Together these used 4.1 vCPU-hours."]}}